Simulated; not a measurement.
{"formula": "Nb3V8In", "space_group": "P3m1", "property": "magnetic ground state among collinear orders", "method": {"name": "r²SCAN", "program": "dft", "known_error": "On metals of V to Ni other than oxides and halides in our tests, it told rightly whether a magnet has a net moment or is an antiferromagnet in 82 of 96, made strong magnets' net moments 14% too large on average, and gave moments to 13 of 22 that have no magnetic order. Its competing phases and elements may have used any of our builds. Put on one zero, their energies agreed within 0.13 meV per atom in nine of ten, but about one magnetic run in fifty ended in another state."}, "values": {"magnetic_order": "none", "kind_of_order_is_decided_in_this_method": true, "net_moment_μB_per_formula_unit": 0.0}, "structure": {"cell": {"a": 5.05, "c": 8.276}, "sites": [["Nb", "1a", 0, 0, 0], ["Nb", "1a", 0, 0, 0.3696], ["Nb", "1b", "1/3", "2/3", 0.4905], ["V", "1c", "2/3", "1/3", 0.4346], ["V", "1c", "2/3", "1/3", 0.9395], ["V", "3d", 0.4998, 0.5002, 0.1855], ["V", "3d", 0.8366, 0.1634, 0.6762], ["In", "1b", "1/3", "2/3", 0.8691]], "relaxed_in": "r²SCAN", "starting_structure": "a calculated one from the Alexandria database"}, "ground_state": {"method": "r²SCAN", "program": "dft", "energy_above_hull_meV_per_atom": 76}, "notes_on_the_results": {"notes": ["No lower state came from starting with parallel or opposed spins."]}}